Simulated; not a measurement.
{"formula": "La4IrPd2", "space_group": "C2/m", "property": "orbital make-up of the electronic states", "method": {"name": "r²SCAN, with Löwdin's projections of the states", "program": "our DFT code", "known_error": "In our tests on 61 crystals, our DFT code and VASP agreed within 0.05 eV on a centre and 1 point on a share nine times in ten, but another choice of orbitals often changes a share by 10 to 60% of itself, and typically moves a centre by 0.1 eV, or by 0.3 for an early metal's d and 0.7 for a metal's p."}, "notes": ["Our DFT code projects the states on free atoms' orbitals, made orthogonal by Löwdin's method, and our own script averages over energy, so counts and shares are approximate.", "A shell's centre is the mean energy of the middle 80% of its filled states, over all its element's atoms, and its marks are the means around their 10% and 90% points. Its count includes its share of the bonds, so a formally empty shell has one too.", "Energies are from the Fermi level, and states are counted down to −12 eV, or −17 for La 5d. A shell may have gaps between its marks, so its centre is a mean and needn't be a level. Weight in a distant band can pull a mark far out, and the centre too.", "Densities of states are of both spins, and are converged to about 5%, except beside narrow peaks and in dips. Those at the Fermi level are averaged over about 0.1 eV, so beside a steep edge they take in its tail.", "The rest of the states lies in shells that aren't named, such as most elements' outer s, or in no orbital, as between the atoms. Most metals' empty p shells aren't projected on, so their neighbours' counts and shares take in part of that weight.", "The d shell of La is wide enough to take in part of the neighbours' states, so its weight in the filled states and at the Fermi level can be too high.", "The f shell of La is empty in the free atom, so its count is mixed in from other states, and its weight in the filled states and at the Fermi level depends much on the projection.", "These states are calculated without spin–orbit coupling, which would split Ir 5d."], "structure": {"cell": {"a": 14.804, "b": 4.494, "c": 6.284, "beta": 105.85}, "sites": [["La", "4i", 0.1524, 0, 0.8008], ["La", "4i", 0.4098, 0, 0.7263], ["Ir", "2a", 0, 0, 0], ["Pd", "4i", 0.2334, 0, 0.3219]], "relaxed_in": "r²SCAN", "starting_structure": "a calculated one from the Alexandria database"}, "values": {"filled_shells": {"La 5d": {"electrons_per_atom": 2.0, "centre_eV": -2.14, "lower_mark_eV": -4.0, "upper_mark_eV": -0.3}, "La 4f": {"electrons_per_atom": 0.2, "centre_eV": -2.3, "lower_mark_eV": -3.7, "upper_mark_eV": -0.3}, "Ir 5d": {"electrons_per_atom": 8.0, "centre_eV": -2.88, "lower_mark_eV": -3.7, "upper_mark_eV": -2.1}, "Pd 4d": {"electrons_per_atom": 9.2, "centre_eV": -3.42, "lower_mark_eV": -4.1, "upper_mark_eV": -2.6}}, "states_at_the_fermi_level_per_eV_per_atom": 0.75, "mean_states_per_eV_per_atom_in_ranges_from_the_fermi_level": {"−1.5 to 0 eV": 0.52, "−0.3 to 0 eV": 0.56, "0 to 0.3 eV": 0.92, "0 to 1.5 eV": 1.26}, "shares_at_the_fermi_level_percent": {"La 5d": 65, "La 4f": 7, "Pd 4d": 3, "Ir 5d": 3, "the rest": 21}, "states_at_the_fermi_level_per_eV_per_atom_of_its_element": {"La 5d": 0.86, "La 4f": 0.089, "Ir 5d": 0.18, "Pd 4d": 0.091}}, "ground_state": {"method": "r²SCAN", "program": "our DFT code", "energy_above_hull_meV_per_atom": 57, "magnetic_order": "none"}, "notes_on_the_results": {"notes": ["Within 1.5 eV of the Fermi level the density of states, per eV and atom and averaged over about 0.1 eV, is highest (1.54) at +1.00 eV. Within 1.5 eV of the Fermi level it is lowest (0.41) at −1.20 eV."]}, "run_times": {"this_property": ["Our DFT code, r²SCAN single point with density of states (7 atoms, 384 k-points, 2,475-point k-mesh for the density of states): 56 s on 16 vCPUs (AMD EPYC)."]}}